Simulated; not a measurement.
{"formula": "NaAlF5", "space_group": "C2/c", "property": "magnetic ground state among collinear orders", "method": {"name": "r²SCAN", "program": "dft", "known_error": "On insulators without a U in our tests, it told rightly whether a magnet has a net moment or is an antiferromagnet in 124 of 135, missed measured ordered moments by 0.4 μB on average, and gave an order to 9 of 22 that really have none. Its competing phases and elements may have used any of our builds. Put on one zero, their energies agreed within 0.13 meV per atom in nine of ten, but about one magnetic run in fifty ended in another state."}, "notes": ["The moments are spins alone, and a site's is that within a sphere whose radius is about 0.4 of its atom's shortest bond.", "A label such as F2 counts that element's sites, in the structure's order.", "By the formula's charges, its anions' p bands have holes, which r²SCAN tends to spread too far. A real crystal would probably trap those, on single anions or between two, and so have a wider gap."], "caution": "Some of these results are doubtful; see the notes after them.", "values": {"magnetic_order": "ferromagnetic", "kind_of_order_is_decided_in_this_method": false, "net_moment_μB_per_formula_unit": 1.0, "magnetisation_T": 0.13, "site_moments_μB": {"F2": 0.21, "F3": 0.26}, "list_of_orders": [{"order": "parallel spins", "energy_meV_per_magnetic_atom": 0}, {"order": "spins opposed in none of the F2–F2 pairs at 2.92 Å, all at 3.05 Å and all of the F2–F3 pairs at 3.07 Å", "energy_meV_per_magnetic_atom": 0.1}, {"order": "spins opposed in none of the F2–F2 pairs at 2.92 Å, half at 3.05 Å and none of the F2–F3 pairs at 3.07 Å", "energy_meV_per_magnetic_atom": 0.1}]}, "structure": {"cell": {"a": 8.799, "b": 6.342, "c": 7.215, "beta": 114.31}, "sites": [["Na", "4e", 0, 0.4542, 0.25], ["Al", "4a", 0, 0, 0], ["F", "4e", 0, 0.0573, 0.25], ["F", "8f", 0.0139, 0.2748, 0.9681], ["F", "8f", 0.22, 0.0223, 0.6139]], "relaxed_in": "r²SCAN", "starting_structure": "a calculated one from the Alexandria database"}, "ground_state": {"method": "r²SCAN", "program": "dft", "energy_above_hull_meV_per_atom": 119}, "notes_on_the_results": {"notes": ["By their coarse meshes of k-points, the list's energies can be several meV off.", "The magnetic order is undecided, since the lowest states are too close to rank with confidence. One of them has opposed spins and no net moment, and the values are for another.", "This is the lowest state found from 57 collinear starts. The list's distances and energies, per magnetic atom, are from rougher runs with fewer k-points, on the structure relaxed from parallel spins. The gap depends on the order: in r²SCAN and on the same k-points, another state, with opposed spins and no net moment, has a gap that is 0.12 eV wider. The list leaves out further states, from +0.2 up. The atoms that count as magnetic here are 4/5 of the F."]}}